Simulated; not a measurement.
{"formula": "BaPdMoO6", "space_group": "P312", "property": "lattice thermal conductivity", "of": {"temperature_K": 300}, "method": {"name": "the phonons' Boltzmann equation with three-phonon, four-phonon and isotope scattering, and wave-like tunnelling between branches, on forces from r²SCAN", "program": "The DFT code, phono3py 4.13 and FourPhonon 1.3, with our own scripts for the force constants", "known_error": "In our test of r²SCAN near 300 K on 44 crystals that are bonded in three dimensions, it lay typically 13% above single crystals' measured values and 50% above polycrystals', and one in ten was off by a factor of 2."}, "notes": ["The crystal is taken as perfectly ordered, and any mixing of its elements on one kind of site, as in a solid solution, would usually lower the conductivity, and greatly if their masses differ widely.", "The conductivity is a mean over directions, for the perfect lattice as it is at 0 K, whether or not that survives to this temperature.", "The force constants were fitted to the forces in 158 randomly displaced supercells, with Born charges found by perturbation theory with r²SCAN.", "The strongest bonds set the cubic forces' share, which says little of a loosely held atom.", "The carriers' medians are weighted by the heat that each mode carries, and that of the free path needn't be the product of the other two. These medians follow whichever modes still carry the heat, so more scattering can raise them.", "Branches are counted from the lowest at each wavevector.", "The phonons' mesh has 1,089 wavevectors, and a listed mode's share of the heat is that of all its equivalent wavevectors together. The modes nearest Γ also stand for the longer waves that the mesh misses, so their shares, and those of the lowest frequencies, depend on the mesh.", "Tunnelling between branches is in the conductivity, and is left out of the shares of the heat and of the medians.", "Wavevectors q are in the reciprocal axes of the conventional cell.", "The remaining notes are on the crystal's structure and ground state.", "In our tests on compounds of Rh, Ir, Pd, Pt or Au with oxygen or a halogen, the gap in r²SCAN was typically 30 to 50% narrower than HSE06's, which may itself be too wide."], "caution": "Some of these results are doubtful; see the notes after them.", "values": {"conductivity_W_per_m_K": 3.4, "conductivity_by_axis_W_per_m_K": {"a": 3.9, "b": 3.9, "c": 2.3}, "isotopically_pure_conductivity_W_per_m_K": 3.4, "conductivity_in_100_nm_grains_W_per_m_K": 2.8, "conductivity_by_axis_within_one_100_nm_grain_W_per_m_K": {"a": 3.3, "b": 3.3, "c": 1.7}, "frequency_below_which_heat_is_carried_in_100_nm_grains_cm-1": {"50%": 61, "90%": 258}, "percent_of_heat_by_the_lowest_three_branches_in_100_nm_grains": 63, "lattice_thermal_diffusivity_mm2_per_s": 1.6, "isochoric_heat_capacity_MJ_per_m3_K": 2.1, "heat_carriers": {"median_free_path_nm": 11, "median_speed_km_per_s": 2.5, "median_lifetime_ps": 4.5, "percent_of_heat_capacity_that_carries_half_the_heat": 2.8}, "frequency_below_which_heat_is_carried_cm-1": {"50%": 54, "90%": 234}, "percent_of_heat_by_frequency_cm-1": {"0 to 50": 44, "50 to 100": 29, "100 to 150": 9, "150 to 200": 5, "200 to 250": 2, "250 to 300": 6, "over 300": 3}, "percent_of_heat_by_branch": {"1": 23, "2": 25, "3": 21, "4": 3, "5": 2, "6": 8, "7 to 27": 17}, "modes_that_carry_the_most_heat": [{"branch": 3, "at": "q = (1/11, 0, 0)", "equivalent_wavevectors": 6, "frequency_cm-1": 39, "speed_km_per_s": 5.6, "lifetime_ps": 24, "percent_of_heat": 7.1}, {"branch": 2, "at": "q = (1/11, 0, 1/9)", "equivalent_wavevectors": 12, "frequency_cm-1": 24, "speed_km_per_s": 2.7, "lifetime_ps": 31, "percent_of_heat": 3.9}, {"branch": 3, "at": "q = (0, 0, 1/9)", "equivalent_wavevectors": 2, "frequency_cm-1": 28, "speed_km_per_s": 4.2, "lifetime_ps": 52, "percent_of_heat": 3.2}, {"branch": 3, "at": "q = (1/11, 0, 1/9)", "equivalent_wavevectors": 12, "frequency_cm-1": 46, "speed_km_per_s": 4.9, "lifetime_ps": 7.8, "percent_of_heat": 3.1}, {"branch": 1, "at": "q = (1/11, 0, 1/9)", "equivalent_wavevectors": 12, "frequency_cm-1": 21, "speed_km_per_s": 2.8, "lifetime_ps": 14, "percent_of_heat": 1.8}, {"branch": 2, "at": "q = (1/11, 0, 0)", "equivalent_wavevectors": 6, "frequency_cm-1": 21, "speed_km_per_s": 3.0, "lifetime_ps": 19, "percent_of_heat": 1.7}, {"branch": 2, "at": "q = (1/11, 1/11, 0)", "equivalent_wavevectors": 6, "frequency_cm-1": 32, "speed_km_per_s": 2.8, "lifetime_ps": 26, "percent_of_heat": 1.5}, {"branch": 2, "at": "q = (1/11, 0, 2/9)", "equivalent_wavevectors": 12, "frequency_cm-1": 40, "speed_km_per_s": 2.6, "lifetime_ps": 9.5, "percent_of_heat": 0.9}], "heat_capacity_weighted_anharmonic_linewidth_percent_of_frequency": 2.3, "cubic_forces_at_classical_thermal_displacements_percent_of_harmonic": 16, "four_phonon_percent_of_heat_carrying_phonons_scattering": 8, "tunnelling_percent_of_conductivity": 8}, "structure": {"cell": {"a": 5.258, "c": 5.682}, "sites": [["Ba", "1a", 0, 0, 0], ["Pd", "1d", "1/3", "2/3", 0.5], ["Mo", "1f", "2/3", "1/3", 0.5], ["O", "6l", 0.3911, 0.0107, 0.3097]], "relaxed_in": "r²SCAN", "starting_structure": "a calculated one from the Alexandria database"}, "ground_state": {"method": "r²SCAN", "program": "dft", "energy_above_hull_meV_per_atom": 123, "magnetic_order": "none"}, "notes_on_the_results": {"notes": ["The conductivity would be 9% higher without four-phonon scattering, and 1% lower in the relaxation-time approximation.", "Our own correction for the longest sound waves, which phono3py's mesh samples poorly, gives 8% of the conductivity.", "The grains' walls are taken to scatter every phonon. The conductivity in grains includes 0.28 W/(m K) of tunnelling, which was calculated again with the walls' scattering added to the modes' widths. The values by axis within one grain include tunnelling.", "Tunnelling isn't calculated again for the mean values without four-phonon scattering and with one isotope of each element, but is held at 0.27 W/(m K).", "By the fitted force constants, the lowest optical mode at Γ is 61 cm⁻¹, moving the atoms mostly along c, with 36% of its kinetic energy on Ba, 35% on O and 24% on Pd; and the lowest mode of the waves that double the cell, at L, is 17 cm⁻¹, moving the atoms mostly perpendicular to c, with 47% of its kinetic energy on Ba, 22% on O, 16% on Mo and 15% on Pd. Under 40 cm⁻¹ the fit can be off by tens of cm⁻¹, and can hide a weak instability. A mode can be low because its atoms are heavy, so these shares needn't show which atom is held most loosely.", "In its harmonic spectrum, by frozen waves, a mode at Γ or on the zone's boundary is too soft, beside the calculation's noise, to be sure of its frequency or that it's real."]}, "run_times": {"this_property": ["Drawing of randomly displaced supercells: 2 s on 4 vCPUs (Intel Xeon).", "r²SCAN single point, 108 runs: from 6 s (45 atoms, 12 k-points) to 37 s (45 atoms, 3×3×3 k-mesh) on 16 vCPUs, summing to 25 min.", "r²SCAN single point, 54 runs: from 14 s (27 atoms, 12 k-points) to 58 s (27 atoms, 24 k-points) on 4 vCPUs (Intel Xeon), summing to 24 min.", "r²SCAN DFPT permittivity and Born charges with their ground state (9 atoms, 5×5×5 k-mesh, further k-points of its own for the field's response): 13 s on 16 vCPUs (AMD EPYC).", "phono3py and FourPhonon, phonon Boltzmann transport with three-phonon scattering and randomly sampled four-phonon processes, after a fit of force constants to given forces (9 atoms, 1,089 three-phonon q-points): 4.1 min on 16 vCPUs (AMD EPYC).", "Together these used 9.4 vCPU-hours."]}}